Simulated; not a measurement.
{"formula": "Ca2LaMoO6", "space_group": "P-1", "property": "electric field gradients and quadrupole couplings", "method": {"name": "r²SCAN+U (U = 2.7 eV on Mo)", "program": "dft", "known_error": "In our tests on 74 crystals, none a known magnet or with a U, 83 quadrupole couplings lay typically 10% from the measured ones, but small ones can be far off, and in four salts with nearly degenerate d orbitals Fe's Mössbauer splittings were mostly 1.6 to 3 times too large."}, "notes": ["The gradients are for atoms at rest. Vzz is the tensor's principal value of largest size. A coupling is the size of eQVzz/h, for the isotope's tabulated quadrupole moment Q (Stone, IAEA, INDC(NDS)-0833, 2021). A site's number counts its element's sites in the structure's order.", "The gradients are those of the magnetic state, whose order, uneven filling of the orbitals or slight distortion can give a site a gradient or an asymmetry that the structure's symmetry forbids. Where it makes a site's atoms differ, the largest is given. An NQR line leaves out the hyperfine field of that order, which would split it.", "The remaining notes are on the crystal's structure and ground state.", "The gap in r²SCAN+U may be too narrow, but a U on Mo or W can also open a gap in a crystal that is really a metal.", "r²SCAN+U can choose the wrong magnetic order, or give one to a crystal that really has none.", "A U can give moments to a compound with one d electron that really has none, as it does the metal SrVO₃, and VO₂, whose ions really pair."], "caution": "The crystal's structure or ground state is in some doubt; see the notes after the results.", "values": {"sites": {"Ca": {"Vzz_1e21_V_per_m2": 4.12, "asymmetry": 0.22, "isotope": "43Ca", "quadrupole_coupling_size_MHz": 4.06, "highest_NQR_line_MHz": 0.867}, "La": {"Vzz_1e21_V_per_m2": -22.6, "asymmetry": 0.43, "Vzz_axis": "at 45° to its shortest bond (to O)", "isotope": "139La", "quadrupole_coupling_size_MHz": 113, "highest_NQR_line_MHz": 23.7}, "Mo": {"Vzz_1e21_V_per_m2": 6.93, "asymmetry": 0.41, "isotope": "95Mo", "quadrupole_coupling_size_MHz": 3.69, "highest_NQR_line_MHz": 1.07}, "O1": {"Vzz_1e21_V_per_m2": 2.97, "asymmetry": 0.47, "isotope": "17O", "quadrupole_coupling_size_MHz": 1.84, "highest_NQR_line_MHz": 0.53}, "O2": {"Vzz_1e21_V_per_m2": -0.57, "asymmetry": 0.51, "isotope": "17O", "quadrupole_coupling_size_MHz": 0.353, "highest_NQR_line_MHz": 0.101}, "O3": {"Vzz_1e21_V_per_m2": -3.36, "asymmetry": 0.71, "isotope": "17O", "quadrupole_coupling_size_MHz": 2.08, "highest_NQR_line_MHz": 0.578}}}, "structure": {"cell": {"a": 5.597, "b": 5.608, "c": 6.354, "alpha": 90.33, "beta": 115.72, "gamma": 119.41}, "sites": [["Ca", "2i", 0.4031, 0.1967, 0.6074], ["La", "1a", 0, 0, 0], ["Mo", "1g", 0, 0.5, 0.5], ["O", "2i", 0.0684, 0.2339, 0.6974], ["O", "2i", 0.1265, 0.3834, 0.3039], ["O", "2i", 0.4603, 0.8278, 0.7032]], "relaxed_in": "r²SCAN+U (U = 2.7 eV on Mo)", "starting_structure": "a calculated one from the Alexandria database"}, "ground_state": {"method": "r²SCAN+U", "program": "dft", "energy_above_hull_meV_per_atom": 96, "magnetic_order": "antiferromagnetic"}, "notes_on_the_results": {"notes": ["The remaining notes are on the crystal's structure and ground state.", "The electrons with a U may settle in several states, and this is the lowest that a search found in this cell."]}, "run_times": {"this_property": ["r²SCAN+U single point with electric field gradients (20 atoms, 162 k-points, spin-polarised): 56 s on 16 vCPUs (AMD EPYC)."]}}